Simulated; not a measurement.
{"material": "amorphous SiO₂/largely crystalline HfO₂ with an oxide layer of 50% Eu and 50% Zr", "family": "dipole layers between amorphous silica and largely crystalline hafnia", "design": {"dopant": "Zr", "codopant": "Eu", "share": 50}, "added_cations_1e14_per_cm2": {"Eu": 3.63, "Zr": 3.63}, "method": "Learned potentials made this structure. NEP89 quenched the two films, and PET-MAD relaxed them, and then, with every mass set to 25 u, melted the middle of the stack at 5000 K, held it at 3200 K for 4.5 ps, cooled it to 1400 K in 9 ps and then to 100 K, and relaxed it. r²SCAN in VASP at 420 eV (PAW, Γ point, dipole correction) then relaxed it for up to 12 steps, towards 0.12 eV/Å. Atoms tagged 0 stayed where the potentials put them, and those tagged 2 moved as one body. A threshold shift is the vacuum step of a blank, which is the same stack with a layer of HfO₂, less this stack's. The learned potential is poor for open 4f shells, so it melted Y in place of Eu, and only the DFT relaxation tells the two apart. There Eu is trivalent, with its 4f electrons held in the core, so their levels are left out of the gap. Our DFT code has no PAW file of Eu, Gd or Yb with 4f in the core, so VASP calculated these cells. The undoped ones are our DFT code's.", "check_against_measurements": "This method missed its check: for six elements, differences between mean shifts were 0.32 V off, where 0.25 was allowed and predicting no change gives 0.44. That supports a large change's direction, and not its size. The other quantities are unchecked. No measured shift was compared for Eu. No measured shift was compared for Zr.", "limits": "There is no silicon channel, gate metal or fixed charge, and the layer was put at the interface by hand. The potentials have no explicit long-range electrostatics. PET-MAD's energies favour large dipoles more than r²SCAN's do, so it probably exaggerates differences between layers. The slab's free faces can set its gap. The melt's height is fixed by an assumed volume for each oxide, which the added thickness mostly repeats.", "note": "This is one small glass. Its step scatters from glass to glass by 0.6 to 1.2 V, depending on the layer, so only the mean of many is a prediction. A state's shares are of its weight inside VASP's PAW spheres, and another division would give other shares.", "zero_of_the_shifts": "The blank only adds HfO₂ to HfO₂, which should shift nothing, yet its vacuum step lies 0.26 ± 0.05 V from that of the stack with no layer, for an unknown cause. So the zero of these shifts is unsure by about that much, and those from the blank were mostly more negative than the measured ones.", "threshold_shift_of_all_cells_V": {"mean": -0.274, "standard_error": 0.07, "cells": 127, "mean_from_the_stack_with_no_layer": -0.013}, "r2SCAN": {"vacuum_step_hafnia_less_silica_eV": -1.133, "slab_gap_eV": 4.451, "highest_filled_state_shares": {"Si": 0.0, "O": 0.94, "Hf": 0.05, "Zr": 0.0, "Eu": 0.0}, "lowest_empty_state_shares": {"Si": 0.0, "O": 0.16, "Hf": 0.74, "Zr": 0.08, "Eu": 0.02}, "threshold_shift_V": -0.394, "largest_force_left_eV_per_angstrom": 0.049, "dopants": {"Eu": {"effective_coordination_number": 5.75, "oxygen_bond_angstrom": 2.307, "share_of_its_oxygens_on_Si": 0.4, "share_of_its_oxygens_on_Hf": 0.5}, "Zr": {"effective_coordination_number": 4.59, "oxygen_bond_angstrom": 2.039, "share_of_its_oxygens_on_Si": 0.42, "share_of_its_oxygens_on_Hf": 0.47}}, "Si_O_Si_bridges": 40, "oxygens_on_one_Si": 16, "O_O_bonds": 0}, "structure_from_the_learned_potentials": {"cell_angstrom": [10.5, 10.5, 29.0], "elements": "Si Si O O Si O Si O Si Si O O O O O O Si O O Si O O Si O O O O O Si O O O O Si O O Si Si O O Si O Si Si O O Si Si O O O O O O Si O O O O O O O Si O O Si O Si Si O O Si O O O Hf Hf O Hf Hf O Hf Hf O O O O O O Hf O O O O O O O O O Hf Hf O O O Hf Hf O O O Hf O O O O Hf O Hf O O Hf Hf O Hf Hf Hf Hf O O O O O Hf O Hf O O O O O Hf O O O Hf Zr Eu Eu O Zr O O O O O O O O Eu O Eu O O Zr Zr O O", "tags": "1010111100011110001000011011000000011001111000111010100111000110000100011122122211121221221112212221211211121222212111221211212111222211212111221111111111111111111111", "positions_angstrom": [[10.37, 5.125, 10.974], [3.743, 7.962, 6.055], [5.153, 0.14, 14.263], [6.683, 7.696, 7.95], [5.894, 9.206, 14.05], [1.32, 7.862, 9.424], [9.422, 5.996, 16.227], [2.712, 5.628, 9.115], [7.82, 4.75, 7.108], [2.595, 2.684, 7.385], [5.491, 1.182, 6.222], [1.227, 9.342, 11.992], [3.853, 7.966, 11.012], [2.524, 1.31, 14.245], [0.565, 5.928, 20.21], [7.615, 5.301, 8.627], [2.109, 6.927, 8.365], [10.08, 1.79, 8.221], [6.186, 6.983, 10.334], [6.416, 6.373, 8.835], [4.412, 10.348, 8.184], [3.906, 3.559, 7.704], [4.159, 0.345, 6.647], [9.831, 4.7, 15.342], [7.83, 6.21, 16.368], [9.396, 4.462, 6.945], [5.329, 2.766, 12.357], [4.339, 1.319, 10.422], [6.806, 7.455, 6.338], [1.114, 6.364, 7.233], [6.284, 1.548, 8.718], [2.072, 2.208, 8.821], [2.573, 7.153, 5.203], [4.028, 4.717, 8.825], [5.128, 5.672, 8.172], [0.269, 3.743, 10.099], [10.152, 7.847, 9.414], [6.64, 1.864, 7.152], [7.368, 5.939, 6.083], [9.273, 4.754, 12.062], [10.456, 10.145, 11.357], [7.881, 1.466, 13.831], [8.645, 0.023, 13.933], [9.496, 8.738, 6.41], [3.752, 9.564, 5.755], [1.523, 3.654, 6.711], [2.232, 2.743, 13.524], [0.555, 2.23, 9.483], [4.377, 4.006, 10.235], [0.493, 5.216, 5.015], [5.816, 8.519, 12.57], [6.892, 3.44, 6.875], [0.699, 3.246, 13.558], [9.544, 8.254, 7.972], [1.056, 6.641, 5.641], [9.861, 6.338, 9.949], [9.729, 9.069, 10.364], [0.368, 1.044, 10.604], [3.296, 7.754, 7.62], [2.926, 1.389, 6.494], [8.011, 1.134, 6.755], [9.345, 10.42, 12.476], [4.194, 2.718, 11.23], [10.473, 7.84, 5.458], [5.292, 7.533, 5.723], [9.605, 1.288, 6.727], [10.063, 10.273, 6.345], [5.256, 0.466, 9.417], [0.107, 3.94, 6.007], [7.954, 8.522, 5.868], [10.096, 2.412, 5.619], [5.449, 8.299, 11.011], [3.37, 2.243, 20.01], [5.917, 9.373, 20.319], [1.958, 4.066, 22.168], [8.678, 0.565, 23.55], [7.216, 2.297, 18.686], [4.676, 7.571, 21.974], [3.431, 0.567, 23.559], [6.092, 2.317, 22.449], [6.176, 7.734, 18.404], [2.104, 9.312, 18.726], [1.836, 2.224, 18.655], [9.929, 4.069, 21.964], [0.711, 2.029, 20.365], [9.928, 0.568, 21.967], [4.727, 2.321, 23.926], [0.605, 3.833, 18.513], [4.677, 0.571, 21.972], [0.845, 5.817, 22.449], [3.272, 7.412, 18.421], [8.84, 8.451, 17.869], [5.965, 0.569, 18.35], [9.926, 7.568, 21.964], [1.957, 7.569, 22.169], [2.659, 7.247, 13.992], [9.975, 2.32, 23.924], [7.535, 9.318, 23.973], [7.535, 5.813, 23.978], [7.306, 9.479, 18.677], [6.092, 9.317, 22.451], [10.253, 7.162, 15.429], [8.061, 4.055, 18.178], [2.285, 2.318, 23.985], [9.716, 7.65, 19.676], [9.823, 0.598, 19.864], [5.608, 3.769, 18.155], [2.286, 9.318, 23.984], [0.721, 0.414, 18.266], [3.43, 7.568, 23.561], [7.207, 0.567, 22.158], [4.677, 4.075, 21.974], [1.957, 0.568, 22.171], [3.31, 0.451, 18.186], [0.844, 2.317, 22.453], [5.908, 2.314, 20.31], [3.58, 7.43, 15.981], [5.436, 5.783, 20.146], [9.976, 9.314, 23.924], [8.681, 7.564, 23.55], [9.487, 4.373, 19.652], [7.534, 2.315, 23.972], [4.571, 0.56, 19.834], [4.73, 7.695, 19.83], [0.844, 9.317, 22.452], [1.508, 5.803, 18.286], [7.207, 4.067, 22.159], [4.897, 2.13, 15.884], [2.495, 9.186, 16.433], [2.231, 5.806, 16.334], [7.204, 7.565, 22.166], [3.43, 4.067, 23.56], [9.976, 5.815, 23.921], [8.68, 4.065, 23.548], [0.653, 9.341, 20.302], [8.664, 2.462, 20.07], [4.727, 5.818, 23.936], [4.956, 5.996, 16.687], [2.284, 5.818, 23.98], [4.538, 3.927, 19.871], [3.054, 4.455, 18.647], [8.581, 9.363, 20.211], [4.729, 9.32, 23.93], [6.09, 5.815, 22.457], [3.415, 0.772, 15.921], [8.935, 3.509, 13.76], [1.217, 5.393, 14.312], [7.506, 9.4, 14.28], [5.972, 2.203, 14.124], [0.805, 7.834, 18.257], [5.154, 8.268, 15.149], [6.931, 3.78, 14.595], [3.444, 9.334, 20.19], [2.747, 2.722, 11.967], [1.121, 5.914, 11.854], [8.453, 0.699, 18.266], [10.018, 5.841, 17.742], [3.922, 4.058, 16.426], [3.008, 3.968, 14.333], [10.394, 9.072, 16.432], [2.431, 2.373, 16.722], [8.368, 6.114, 19.76], [2.231, 7.661, 12.054], [6.679, 5.738, 17.855], [9.741, 0.018, 15.082], [5.839, 9.671, 10.211]]}, "structure_after_r2SCAN": {"cell_angstrom": [10.5, 10.5, 29.0], "elements": "Si Si O O Si O Si O Si Si O O O O O O Si O O Si O O Si O O O O O Si O O O O Si O O Si Si O O Si O Si Si O O Si Si O O O O O O Si O O O O O O O Si O O Si O Si Si O O Si O O O Hf Hf O Hf Hf O Hf Hf O O O O O O Hf O O O O O O O O O Hf Hf O O O Hf Hf O O O Hf O O O O Hf O Hf O O Hf Hf O Hf Hf Hf Hf O O O O O Hf O Hf O O O O O Hf O O O Hf Zr Eu Eu O Zr O O O O O O O O Eu O Eu O O Zr Zr O O", "tags": "1010111100011110001000011011000000011001111000111010100111000110000100011122122211121221221112212221211211121222212111221211212111222211212111221111111111111111111111", "positions_angstrom": [[10.397, 5.159, 10.915], [3.743, 7.962, 6.055], [5.135, 0.166, 13.928], [6.683, 7.696, 7.95], [5.946, 9.265, 13.924], [1.335, 7.878, 9.42], [9.537, 6.15, 16.051], [2.711, 5.629, 9.115], [7.82, 4.75, 7.108], [2.595, 2.684, 7.385], [5.491, 1.182, 6.222], [1.28, 9.388, 11.94], [3.931, 8.03, 10.891], [2.481, 1.271, 14.001], [0.781, 6.045, 19.925], [7.615, 5.301, 8.627], [2.109, 6.927, 8.365], [10.08, 1.79, 8.221], [6.245, 6.968, 10.334], [6.416, 6.373, 8.835], [4.412, 10.348, 8.184], [3.906, 3.559, 7.704], [4.159, 0.345, 6.647], [9.925, 4.778, 15.276], [7.949, 6.379, 16.096], [9.396, 4.462, 6.945], [5.274, 2.862, 12.285], [4.357, 1.286, 10.411], [6.806, 7.455, 6.338], [1.114, 6.364, 7.233], [6.284, 1.548, 8.718], [2.072, 2.208, 8.821], [2.573, 7.153, 5.203], [4.028, 4.717, 8.825], [5.128, 5.672, 8.172], [0.243, 3.751, 10.076], [10.161, 7.85, 9.395], [6.64, 1.864, 7.152], [7.368, 5.939, 6.083], [9.311, 4.9, 12.049], [10.49, 10.151, 11.307], [7.863, 1.554, 13.527], [8.649, 0.156, 13.812], [9.496, 8.738, 6.41], [3.752, 9.564, 5.755], [1.523, 3.654, 6.711], [2.18, 2.717, 13.328], [0.556, 2.242, 9.475], [4.408, 4.007, 10.201], [0.493, 5.216, 5.015], [5.928, 8.45, 12.519], [6.892, 3.44, 6.875], [0.659, 3.233, 13.409], [9.544, 8.254, 7.972], [1.056, 6.641, 5.641], [9.87, 6.336, 9.873], [9.752, 9.072, 10.335], [0.373, 1.059, 10.584], [3.296, 7.754, 7.62], [2.926, 1.389, 6.494], [8.011, 1.134, 6.755], [9.363, 10.362, 12.41], [4.164, 2.711, 11.15], [10.473, 7.84, 5.458], [5.292, 7.533, 5.723], [9.605, 1.288, 6.727], [10.063, 10.273, 6.345], [5.282, 0.449, 9.408], [0.107, 3.94, 6.007], [7.954, 8.522, 5.868], [10.096, 2.412, 5.619], [5.532, 8.303, 10.965], [3.575, 2.355, 19.678], [6.116, 9.508, 19.991], [2.172, 4.208, 21.821], [8.892, 0.707, 23.203], [7.403, 2.428, 18.361], [4.891, 7.713, 21.628], [3.645, 0.709, 23.212], [6.306, 2.458, 22.102], [6.375, 7.868, 18.103], [2.26, 9.44, 18.466], [2.009, 2.403, 18.366], [10.143, 4.211, 21.617], [0.888, 2.184, 20.037], [10.142, 0.71, 21.621], [4.941, 2.462, 23.579], [0.742, 3.983, 18.186], [4.891, 0.713, 21.625], [1.059, 5.959, 22.103], [3.48, 7.564, 18.084], [9.029, 8.565, 17.588], [6.163, 0.698, 18.053], [10.14, 7.71, 21.618], [2.172, 7.711, 21.823], [2.785, 7.321, 13.804], [10.19, 2.462, 23.577], [7.75, 9.46, 23.627], [7.749, 5.955, 23.632], [7.504, 9.608, 18.37], [6.306, 9.459, 22.105], [10.385, 7.253, 15.186], [8.201, 4.225, 17.92], [2.499, 2.459, 23.638], [9.897, 7.757, 19.376], [10.004, 0.738, 19.536], [5.765, 3.852, 17.843], [2.5, 9.46, 23.637], [0.897, 0.544, 17.973], [3.644, 7.709, 23.214], [7.421, 0.709, 21.811], [4.891, 4.216, 21.627], [2.171, 0.709, 21.824], [3.474, 0.544, 17.899], [1.059, 2.459, 22.106], [6.107, 2.453, 19.982], [3.673, 7.51, 15.822], [5.601, 5.909, 19.764], [10.191, 9.455, 23.577], [8.895, 7.706, 23.204], [9.648, 4.514, 19.371], [7.748, 2.457, 23.626], [4.763, 0.682, 19.503], [4.933, 7.842, 19.503], [1.058, 9.458, 22.106], [1.657, 5.891, 18.021], [7.422, 4.209, 21.812], [4.953, 2.017, 15.717], [2.552, 9.284, 16.17], [2.374, 5.88, 16.098], [7.418, 7.707, 21.819], [3.644, 4.209, 23.214], [10.19, 5.956, 23.574], [8.894, 4.206, 23.202], [0.846, 9.489, 19.992], [8.851, 2.586, 19.734], [4.941, 5.96, 23.589], [5.088, 6.1, 16.424], [2.498, 5.96, 23.634], [4.722, 4.036, 19.55], [3.193, 4.539, 18.374], [8.779, 9.499, 19.893], [4.943, 9.462, 23.583], [6.304, 5.957, 22.11], [3.407, 0.776, 15.68], [8.887, 3.618, 13.731], [1.266, 5.43, 14.107], [7.53, 9.545, 14.236], [5.966, 2.163, 13.96], [1.012, 7.928, 18.0], [5.232, 8.436, 15.105], [6.816, 3.752, 14.677], [3.65, 9.451, 19.878], [2.669, 2.706, 11.764], [1.188, 5.944, 11.714], [8.639, 0.824, 17.96], [10.127, 6.034, 17.578], [4.122, 4.095, 16.088], [3.031, 3.932, 14.071], [10.573, 9.25, 16.136], [2.497, 2.451, 16.431], [8.575, 6.237, 19.595], [2.298, 7.714, 11.909], [6.783, 5.851, 17.562], [9.714, 0.326, 14.971], [5.937, 9.683, 10.185]]}, "run_times": ["melt and quench of 2 cells with the learned potential PET-MAD, 64 runs (166 atoms): 3,130 to 5,239 s each on 4 vCPUs (AMD EPYC, Intel Xeon).", "r²SCAN relaxation in VASP, 128 runs (166 atoms): 823 to 12,157 s each on 16 vCPUs (AMD EPYC, Intel Xeon).", "HSE06 single point in VASP, 4 runs (166 atoms): 1,653 to 2,322 s each on 16 vCPUs (AMD EPYC, Intel Xeon)."]}